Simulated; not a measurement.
{"formula": "SrLaCuSe3", "space_group": "Pnma", "property": "refractive index and optical absorption", "method": {"name": "r²SCAN+rVV10 by independent particles, moved to HSE06's gap, without excitons, local fields, phonons or spin–orbit coupling", "program": "dft", "known_error": "In our tests on 54 crystals with direct gaps over 1.2 eV, it missed the refractive index measured below the gap by 3% on average, while Abbe numbers were about a quarter too high, and absorption near the edge was often only half the measured."}, "notes": ["r²SCAN+rVV10 misplaces the f levels of La, so the transitions from or to them are unreliable.", "The onsets share the error of HSE06's gap. In our tests on 80 compounds of Cu or Ag, HSE06 missed the measured gap by 0.35 eV on average, and was usually too narrow.", "The remaining notes are on the crystal's structure and ground state.", "r²SCAN+rVV10 puts Cu's and Ag's filled d levels too high, so such a compound's gap is typically 0.6 to 1.1 eV too narrow, and can close."], "caution": "Some of these results are doubtful; see the notes after them.", "structure": {"cell": {"a": 8.546, "b": 4.159, "c": 16.811}, "sites": [["Sr", "4c", 0.2376, 0.25, 0.0341], ["La", "4c", 0.4106, 0.25, 0.787], ["Cu", "4c", 0.3758, 0.25, 0.3635], ["Se", "4c", 0.1136, 0.25, 0.4218], ["Se", "4c", 0.3166, 0.25, 0.2203], ["Se", "4c", 0.4892, 0.25, 0.607]], "relaxed_in": "r²SCAN+rVV10", "starting_structure": "a calculated one from the Materials Project"}, "values": {"refractive_index_at_long_wavelengths": 2.68, "electronic_permittivity": 7.2, "refractive_index_at_589_nm": 2.92, "refractive_index_at_589_nm_by_polarisation": {"along a": 2.91, "along b": 2.98, "along c": 2.88}, "birefringence_at_long_wavelengths": 0.052, "birefringence_at_589_nm": 0.103, "abbe_number": null, "onset_of_direct_absorption_at_1_per_μm_eV": 1.61, "onset_above_band_gap_eV": 0.56, "onset_of_direct_absorption_at_10_per_μm_eV": 2.99, "direct_absorption_at_589_nm_per_μm": 1.7, "efficiency_of_an_ideal_solar_cell_0.5_μm_thick_by_direct_absorption_percent": 18.7}, "ground_state": {"method": "r²SCAN+rVV10", "program": "dft", "energy_above_hull_meV_per_atom": 12, "magnetic_order": "none"}, "notes_on_the_results": {"notes": ["Every transition is moved up by 0.49 eV, which makes the least direct gap 1.14 eV, as in HSE06. The band gap in HSE06 is 1.04 eV, and without phonons nothing is absorbed between the two.", "The transition across r²SCAN+rVV10's least direct gap, at Γ, is forbidden or nearly so: its Kane energy 2|p|²/m is under 0.01 eV. The first transition at that point whose mean Kane energy is 1 eV or more lies 1.86 eV higher.", "Direct absorption that is under 1 per μm, but can still matter in a thick piece, begins at the least direct gap of 1.14 eV.", "Some polarisation reaches 1 per μm at 1.32 eV, and at 2.02 eV all of them do, a spread of 0.71 eV. By axis, it is first reached at 1.32 eV along a, 2.02 eV along b and 1.63 eV along c. In between, the strongest absorption falls back to 1.3 per μm, at 1.48 eV.", "Up to 8 eV, the mean ε₂, smoothed by 0.1 eV, has peaks of 7.6 at 3.7 eV and 9.2 at 5.7 eV.", "Light of 589 nm lies above the direct gap, so the index there is the real part of a complex one, which we haven't tested and which can change fast with the wavelength. The mean index rises by 0.2609 from 656 to 486 nm, for an Abbe number of 7.4, which doesn't count, since the crystal absorbs at or near those wavelengths.", "Sunlight (AM1.5G) offers 45.9 mA/cm² above the band gap of 1.04 eV, of which a film 500 nm thick on a mirror, with no reflection at its front, absorbs 27.5 by direct transitions. With only the radiative loss of a perfect absorber with that gap, a film's efficiency would be 18.7%.", "The remaining notes are on the crystal's structure and ground state.", "The crystal lies 12 meV per atom above another structure of this formula, one built by analogy with a form of SrLaCuS₃, in space group Pnma too but with its atoms arranged differently."]}, "run_times": {"this_property": ["HSE06 single point with band energies (24 atoms, 30 k-points, bands at 4 k-points): 88 s on 32 vCPUs (Intel Xeon).", "HSE06 single point (24 atoms, 30 k-points): 94 s on 32 vCPUs (Intel Xeon).", "r²SCAN+rVV10 single point with independent-particle optics (24 atoms, 72 k-points, 353 bands, k·p interpolation between the k-points): 1.8 min on 16 vCPUs (Intel Xeon).", "r²SCAN+rVV10 single point with independent-particle optics (24 atoms, 72 k-points, 1 k-point for the optics, 104 empty bands): 99 s on 16 vCPUs (Intel Xeon).", "Together these used 2.5 vCPU-hours."]}}